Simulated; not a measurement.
{"formula": "P3N5", "space_group": "C2/c", "property": "relaxed structure and formation energy", "method": {"name": "r²SCAN", "program": "dft", "known_error": "On compounds other than oxides and halides in our tests, it missed measured formation enthalpies by 0.06 eV per atom and volumes by 1.6% on average. Its competing phases and elements may have used any of our builds. Put on one zero, their energies agreed within 0.13 meV per atom in nine of ten, but about one magnetic run in fifty ended in another state."}, "notes": ["A learned potential took the relaxation's first steps, and DFT finished it. No distortion of lower symmetry was looked for, except any that an order of spins or orbitals brings, so the crystal may be unstable against one.", "The hull is built from a list of measured and predicted phases of these elements, in the same method. Most of those were relaxed by a learned potential and then loosely by DFT, which in a few left the potential's cell as it was.", "A label such as P1 counts that element's sites, in the structure's order.", "The formation energy is relative to black P (measured enthalpies usually start from red P or else from white P, which lies higher) and N₂ molecules.", "The gap in r²SCAN is typically 20 to 30% too narrow, by our tests."], "values": {"formation_energy_eV_per_atom": -0.422, "energy_above_hull_meV_per_atom": 0, "cohesive_energy_eV_per_atom": 4.68, "band_gap_eV": 4.15, "gap_is_direct": false, "least_direct_gap_eV": 4.41, "density_g_per_cm3": 2.74, "volume_Å3_per_atom": 12.32, "magnetic_order": "none", "dimensions_of_bonding": 3, "is_polar": false, "nearest_neighbours_Å": {"P–N": 1.55}, "neighbours": {"P1": "4 N (2 at 1.56 and 2 at 1.67 Å)", "P2": "4 N at 1.55 to 1.71 Å", "N1": "2 P at 1.55 Å (180° apart)", "N2": "2 P at 1.56 Å (143° apart)", "N3": "3 P (1 at 1.67, 1 at 1.70 and 1 at 1.71 Å)"}, "lowest_mixture_of_other_formulas": [{"formula": "P4N7", "space_group": "P2_1/c", "share_of_atoms": 0.982, "formation_energy_eV_per_atom": -0.268, "structure_is_from": "the Materials Project"}, {"formula": "P", "share_of_atoms": 0.018}], "energy_above_that_mixture_meV_per_atom": -158}, "measured": ["Measured at an unlisted temperature, in space group Cc: a = 8.121 Å, b = 5.834 Å, c = 9.160 Å and β = 115.81° (Horstmann et al., Zeitschrift für anorganische und allgemeine Chemie, 1998; COD 6000643). The relaxed volume is 0.9% larger. The relaxed crystal is more symmetric than the measured one: its cell's shape differs by strains of up to 0.2%, and its atoms are displaced by up to 0.13 Å.", "Measured on P3N5 (γ, Imm2): density 3.65 g/cm³.", "Measured on P3N5 (α): density 2.77 g/cm³.", "Measured on P3N5 (phase not stated): formation enthalpy -71.4 kcal/mol, or -0.387 eV/atom (relative to white phosphorus).", "Measured on P3N5 (phase not stated): formation enthalpy -70.4 kcal/mol (from red P).", "Measured on P3N5 (phase not stated): formation enthalpy -71.4 kcal/mol (relative to white phosphorus).", "Measured on P3N5 (amorphous): optical gap 5.1 eV (film, approximate value).", "Measured on P3N5 (Imm2): volume 9.25 Å³/atom (diffraction)."], "structure": {"cell": {"a": 8.132, "b": 5.863, "c": 9.182, "beta": 115.73}, "sites": [["P", "4e", 0, 0.4825, 0.25], ["P", "8f", 0.134, 0.204, 0.0551], ["N", "4a", 0, 0, 0], ["N", "8f", 0.1315, 0.3612, 0.1914], ["N", "8f", 0.1448, 0.3554, 0.9001]], "relaxed_in": "r²SCAN", "before_relaxation": {"source": "a calculated one from the Materials Project", "space_group": "C2/c", "cell": {"a": 8.112, "b": 5.85, "c": 9.164, "beta": 115.76}, "sites": [["P", "4e", 0, 0.4826, 0.25], ["P", "8f", 0.134, 0.2039, 0.0552], ["N", "4a", 0, 0, 0], ["N", "8f", 0.131, 0.3607, 0.1912], ["N", "8f", 0.1447, 0.3555, 0.9002]]}}, "notes_on_the_results": {"notes": ["Through its 4 N, P1 shares corners with 6 P (P–N–P 128 to 143°). Through its 4 N, P2 shares an edge with 1 P, and corners with 4 P (P–N–P 128 to 180°).", "Another structure of this formula, a measured one (COD 1531676) in space group Imm2, lies 88 meV per atom above the crystal.", "The relaxed crystal is itself among the listed phases, one from the Materials Project, and the Materials Project or the COD lists a sample in its space group.", "No moments survive from a start with parallel spins.", "The band gap is indirect, from Γ to the zone-boundary point k = (0.5, 0.5, 0). The least direct gap lies at the zone-boundary point k = (0.5, 0.5, 0). Here k is in the reciprocal axes of the conventional cell."]}, "run_times": {"relaxation_and_ground_state": ["The learned potential PET-MAD, first guess at the structure, which DFT may not use (16 atoms): 14 s on 4 vCPUs (AMD EPYC).", "r²SCAN single point (16 atoms, 50 k-points, spin-polarised): 11 s on 4 vCPUs (AMD EPYC).", "r²SCAN single point (16 atoms, 192 k-points): 5 s on 16 vCPUs (AMD EPYC).", "r²SCAN relaxation (16 atoms, 50 k-points, 5 steps): 7 s on 16 vCPUs (AMD EPYC).", "r²SCAN single point with band energies (16 atoms, 50 k-points, bands at 119 k-points): 8 s on 16 vCPUs (AMD EPYC).", "r²SCAN single point with band energies, 2 runs (16 atoms, 50 k-points): 6 s (bands at 28 k-points) and 10 s (bands at 15 k-points) on 4 vCPUs (AMD EPYC).", "Together these used 8.1 vCPU-minutes."]}}